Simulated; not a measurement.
{"formula": "K4P3", "space_group": "Cmcm", "property": "Seebeck coefficient against doping and temperature", "of": {"carriers": "holes"}, "method": {"name": "Boltzmann equation at a constant relaxation time, on HSE06's bands with spin–orbit coupling, as our own script fitted them to its levels and r²SCAN's", "program": "The DFT code and BoltzTraP2 26.3.1", "known_error": "In our tests on five undoped semimetals at 300 K, it had the wrong sign in two, and missed the measured coefficients by 8 to 79 μV/K, while it gave another, Fe₂VAl, a false gap of about 1 eV. In later tests with the DFT code on ScAs and WSi₂, whose bands overlap by over 1 eV, it had the right signs, and missed their small coefficients by up to 7 μV/K. Our only test on a doped crystal whose bands overlap by over 0.1 eV in r²SCAN was Cu₃SbSe₄, which is really a semiconductor, and there it missed measured coefficients by up to 370 μV/K. Our checks add no k-points between the lines that a note describes, so a value can occasionally be off by several times what they show, above all where many bands cross near an edge, as in a supercell."}, "notes": ["Each mass is that of one parabolic band with as many holes and the same conductivity or Seebeck coefficient. Those are of the holes alone, and count the undoped crystal's own among them. The Seebeck mass is null where no such band was found.", "While one sign of carrier conducts, the coefficient depends on how the relaxation time changes with energy, and not on its length. The second set of values has scattering in proportion to the density of states, which in doped crystals missed measurements by more, nearly always falling short, and sometimes had the wrong sign. Among undoped semimetals it had the measured sign in CoSi, NbP, NbAs, TaAs and ScAs, but on r²SCAN's bands not in Fe₂VAl.", "Doping only moves the Fermi level in the static crystal's bands, which is crude at 10²¹ per cm³. Phonon drag and polarons are left out, and whether the crystal can be so doped or so heated isn't calculated."], "caution": "Some of these results are doubtful; see the notes after them.", "values": {"net_doping_per_cm3": [1e+18, 1e+19, 1e+20, 1e+21], "seebeck_coefficient_microvolt_per_K": {"300 K": [0, 0, 0, -2], "600 K": [0, 0, 0, -5], "900 K": [0, 0, -1, -8]}, "seebeck_coefficient_with_scattering_by_density_of_states_microvolt_per_K": {"300 K": [-6, -6, -7, -20], "600 K": [-11, -11, -13, -20], "900 K": [-10, -10, -12, -17]}, "seebeck_coefficient_by_axis_microvolt_per_K": {"a": {"300 K": [-3, -3, -4, -11], "600 K": [-7, -7, -8, -20], "900 K": [-10, -10, -12, -27]}, "b": {"300 K": [null, null, null, null], "600 K": [null, null, null, null], "900 K": [null, null, null, null]}, "c": {"300 K": [37, 37, 38, 43], "600 K": [75, 75, 76, 69], "900 K": [97, 97, 96, 78]}}, "conductivity_over_relaxation_time_1e18_per_ohm_m_s": {"300 K": [49, 49, 49, 48], "600 K": [49, 49, 49, 48], "900 K": [48, 48, 48, 47]}, "conductivity_over_relaxation_time_by_axis_1e18_per_ohm_m_s": {"a": {"300 K": [130, 130, 130, 120], "600 K": [130, 130, 130, 120], "900 K": [130, 130, 130, 110]}, "b": {"300 K": [null, null, null, null], "600 K": [null, null, null, null], "900 K": [null, null, null, null]}, "c": {"300 K": [12, 12, 13, 24], "600 K": [13, 13, 14, 25], "900 K": [15, 15, 16, 26]}}, "undoped_seebeck_coefficient_microvolt_per_K": {"300 K": 0, "600 K": 0, "900 K": 0}, "undoped_seebeck_coefficient_with_scattering_by_density_of_states_microvolt_per_K": {"300 K": -6, "600 K": -11, "900 K": -10}, "undoped_seebeck_coefficient_by_axis_microvolt_per_K": {"a": {"300 K": -3, "600 K": -7, "900 K": -10}, "b": {"300 K": null, "600 K": null, "900 K": null}, "c": {"300 K": 37, "600 K": 75, "900 K": 97}}, "undoped_conductivity_over_relaxation_time_1e18_per_ohm_m_s": {"300 K": 49, "600 K": 49, "900 K": 48}, "undoped_conductivity_over_relaxation_time_by_axis_1e18_per_ohm_m_s": {"a": {"300 K": 130, "600 K": 130, "900 K": 130}, "b": {"300 K": null, "600 K": null, "900 K": null}, "c": {"300 K": 12, "600 K": 13, "900 K": 15}}, "undoped_carriers_of_each_sign_per_cm3": {"300 K": 2.2e+21, "600 K": 2.2e+21, "900 K": 2.1e+21}, "fermi_level_below_the_valence_band_top_eV": {"300 K": [0.66, 0.66, 0.68, 0.79], "600 K": [0.66, 0.66, 0.67, 0.78], "900 K": [0.66, 0.66, 0.67, 0.78]}, "conductivity_mass_in_electron_masses": {"300 K": [2.1, 2.1, 2.2, 2.5], "600 K": [2.2, 2.2, 2.2, 2.5], "900 K": [2.2, 2.2, 2.2, 2.5]}, "seebeck_mass_in_electron_masses": {"300 K": [null, null, null, null], "600 K": [0.15, 0.15, 0.13, null], "900 K": [0.17, 0.17, 0.15, null]}, "overlap_of_these_bands_eV": 1.11}, "structure": {"cell": {"a": 4.96, "b": 11.22, "c": 14.744}, "sites": [["K", "4a", 0, 0, 0], ["K", "4c", 0, 0.0191, 0.25], ["K", "8f", 0, 0.3077, 0.1102], ["P", "4c", 0, 0.7151, 0.25], ["P", "8f", 0, 0.385, 0.6234]], "relaxed_in": "r²SCAN+rVV10", "starting_structure": "a measured one from the Crystallography Open Database"}, "ground_state": {"method": "r²SCAN+rVV10", "program": "dft", "energy_above_hull_meV_per_atom": 6, "magnetic_order": "none"}, "notes_on_the_results": {"notes": ["The bands are r²SCAN's, corrected by a fit to HSE06's own levels at 36 k-points. Near the edges the fit misses a point that is left out of it by about 3 meV, on average.", "The bands have an overlap of 1.11 eV, against an overlap of 0.88 eV in r²SCAN with spin–orbit coupling. A narrow gap or an overlap can change much with the method, and these results with it.", "The sums count the calculated bands' states within 1.2 eV of the band edges, with BoltzTraP2's limit on the Fermi function's argument (fd._FD_XMAX) set to 60. For the second set, our script finds the mean squared velocity at each energy in bins of 0.005 meV, on up to eight randomly shifted k-meshes.", "BoltzTraP2 interpolated the bands from 2,953 k-points that symmetry leaves distinct, and misses further points in and around the overlap by about 2 meV. The crystal's lattice planes lie up to 14.7 Å apart, so each k-point near a band edge was put on a line of 16 across the zone, at right angles to those planes. As a check, the sums were repeated with lines of half as many, and with a Fourier series that is smoother from one line to the next, and on a coarser mesh of the interpolated bands, each time with other random shifts. That changes the given tables of Seebeck coefficients and conductivities by 4% or less, with a coefficient's size taken as at least 86 μV/K and at most 500. Any that it changes by over 5%, or doesn't give, is null, as is an axis's coefficient wherever its conductivity is. So is any mass or power factor that rests on one, or itself changes by over 10%, or whose best doping isn't settled. The values along an axis are null wherever it conducts under 2% as well as the best, since the fit's errors of a few meV can exceed the bands' own dispersion along it.", "If the real crystal has a gap, even HSE06 may leave it too narrow or closed, since the structure was relaxed without one, which can move the bonds that set it.", "The undoped crystal's own electrons and holes change the coefficient by 10 μV/K or more up to 10²¹ per cm³ at 300 K, up to 10²¹ at 600 K and up to 10²¹ at 900 K, and the second set's often at heavier doping and lower temperature too. Those values, of which some even have their sign reversed, hang on the overlap, and on giving electrons and holes the same relaxation time.", "The undoped values hang on the overlap, and the coefficient above all on the assumption that electrons and holes have the same relaxation time.", "The values without an axis are for grains of all orientations side by side. It can conduct under 5% as well along b as it does at best, so the coefficient there is of little use, and a few carriers of the other sign can set it.", "No doping that was calculated gives the coefficient the carriers' own sign, so they have no power factor."]}, "run_times": {"this_property": ["r²SCAN single point (14 atoms, 24 k-points): 8 s on 4 vCPUs (AMD EPYC).", "r²SCAN single point (14 atoms, 240 k-points): 10 s on 16 vCPUs (AMD EPYC).", "r²SCAN single point with band energies (14 atoms, 120 k-points, bands at 124 k-points): 17 s on 16 vCPUs (AMD EPYC).", "r²SCAN+SOC single point with band energies, 9 runs (14 atoms, 180 k-points): from 20 s (bands at 14 k-points) to 74 s (bands at 130 k-points) on 16 vCPUs (AMD EPYC), summing to 6.7 min.", "Gaussian-process model of a hybrid's correction to the bands, 3 runs: 1 s each on 4 vCPUs (AMD EPYC), summing to 3 s.", "HSE06+SOC single point with band energies, 2 runs (14 atoms, 12 k-points, light settings): 70 s (bands at 12 k-points) and 1.8 min (bands at 18 k-points) on 16 vCPUs (AMD EPYC).", "r²SCAN+SOC single point with band energies, 18 runs (14 atoms, 180 k-points): from 66 s (bands at 131 k-points) to 5.5 min (bands at 132 k-points) on 16 vCPUs (Intel Xeon), summing to 53 min.", "BoltzTraP2, band interpolation and Boltzmann transport, 4 runs (14 atoms, 12 bands): from 41 s (2,005 irreducible k-points) to 78 s (2,953 irreducible k-points) on 4 vCPUs (AMD EPYC), summing to 4.2 min.", "Together these used 17 vCPU-hours."]}}